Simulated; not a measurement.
{"title": "A matched pair for the selective deposition of Al₂O₃: AlEt₃, with no inhibitor, on W(110) and on SiO₂", "precursor": "AlEt₃ [triethylaluminium]", "series": ["Selective deposition: AlEt₃ [triethylaluminium], with no inhibitor, on two surfaces. The first is each member in turn, and the second is amorphous SiO₂ with 4.1 OH per nm²", "Selective deposition: each precursor, with no inhibitor, on two surfaces. The first is bare W(110), and the second is amorphous SiO₂ with 4.1 OH per nm²"], "method": "Plane-wave PAW DFT, on periodic slabs. Learned potentials quenched any glass and proposed the poses and paths, and r²SCAN+rVV10 refined the lowest, so it gives the structures, bond lengths and charges. The other functionals' energies are single points on those structures, with hybrids only where the slab has a gap. A lower pose or path may exist, and only a few sorts of first reaction were searched.", "known_errors": "Such calculations failed our test of whether they predict a measured selectivity. A kinetic rule, which we fixed beforehand, turned their energies into a call of growth on one surface, on the other, or with no selectivity. It was right for 22 of 50 published cases (44%), where always saying “no selectivity” is right for 25. Of the 25 selective cases it got 6 and had 3 backwards, and it called 9 of the other 25 selective. Where all the functionals agreed it was right for 19 of 38. On 24 further cases it got 11, as does that same guess. This tests the slabs, the energies and that rule together, and says nothing of any one energy's accuracy. The simpler comparisons of rates that are given here weren't tested themselves, and neither they nor the methods' agreement should be read as a forecast of whether or where a film grows. Each surface is one small, ideal patch, which is taken to stay as it is. A rate is that of the most reactive site that was found, however scarce, so a face with few such sites can seem as reactive as one with many. Steps, grain boundaries, dirt, later reactions, the precursor's decomposition in the gas and the growth of nuclei are left out, so a ratio of first steps' rates isn't a film's selectivity. This method's transition states missed our check against measurements: r²SCAN+rVV10 put 18 of 19, mostly of small molecules on silicon and metals, lower against the gas than experiments do, and was off by 0.38 eV on average (76% of their mean size, or 3.7 decades in a rate at 250 °C), and rev-vdW-DF2 by 0.30 eV (59%). A second check judged r²SCAN+rVV10's mean errors by pass marks that we fixed beforehand. Its measurements are mostly of small molecules, and its desorptions mostly of weakly bound ones, near 200 K. The 55 free-energy barriers to desorption from metals were 22% off, mostly too high, which passes, but is no better than guessing one value for all (rev-vdW-DF2 was 30% off, mostly too low, and misses). Without Au and Ag r²SCAN+rVV10's error is 32%, which would miss. The 31 on bare oxides and graphite were 18% off, which passes (rev-vdW-DF2 was 29% off, and misses). The 20 prefactors of desorption were 1.5 decades off, mostly too high, which only just passes, but is no better than guessing one value for all. The 16 free-energy barriers to a first reaction on metals were 26% off, mostly too low, which misses (rev-vdW-DF2 was 26% off, mostly too low, and misses). The 14 free-energy barriers to a layer's decomposition on metals were 51% off, mostly too high, which misses, and is no better than guessing one value for all (rev-vdW-DF2 was 50% off, and misses). The worst was four times too high, in a perfect layer that left its fragments no free site, and 3 more layers gave no value. The 10 chances that a precursor reacts at a collision were 4.2 decades off, too high in 8, which misses, and is no better than guessing one value for all (rev-vdW-DF2 was 4.0 decades off, too high in 8, and misses). About half of those references are our estimates from the dose that saturates a face, whereas the calculation is for its best site. The 12 chances that H₂ or CH₄ reacts at a collision with a metal were 1.6 decades off, too high in 12, which passes (rev-vdW-DF2 was 1.0 decades off, too high in 10, and passes). The 43 full layers' densities were 27% off, which misses. On metals the outcome was right for 42 of 43 molecules that react on heating, and 18 of 27 that leave whole, which misses. Another 5 of its slowest cases hadn't ended. No rate was checked for a precursor of Mo, Ru or Hf, on a native oxide, or for any precursor on a layer. The SiO₂ slab isn't in its lowest form. The values here count from the slab as it was prepared, unless they say otherwise.", "definitions": "Energies are electronic ones, in eV, with no zero-point term. A binding energy, a top and a reaction energy count from the surface and the molecule apart, and are negative where they lie lower. A reaction's top is its highest saddle, or what stands in for one, and its products may lie higher still. Its barrier is that top above the whole molecule's bound state, as it's given. No barrier was searched between that state and the gas or a path's start, so the desorption barrier is taken as the binding's size. A reaction's values are those of the site where its path was followed, and its product may lie lower at another. A table of the fastest reaction's rates takes each method's own fastest at each temperature. A star marks what is bound to the surface, and ·H a molecule or ligand that has taken up a hydrogen.", "rates": {"about": "Rates are by transition-state theory, from each named method's energies on r²SCAN+rVV10's structures, with a value for each temperature. The spread is the range of the methods' logarithms. rev-vdW-DF2 and optB88-vdW are close kin, so their agreement shows little. Gases are ideal, with their translation, rigid rotation, symmetry number and spin. Calculated vibrations are r²SCAN+rVV10's harmonic ones, of the whole molecule and of the surface's light atoms that it engages. A small imaginary one counts as real, and any under 50 cm⁻¹ is raised to that. Estimated vibrations come from a rule of ours, which turns a gas's rigid motions into soft vibrations and is fitted to calculated ones, so their prefactors are only typical ones. On 919 calculated states, most of them outside that fit, it misses the free energy's thermal part by 12% on average (about 13-fold in a rate at 280 °C), and by far more with bulky ligands, so it's shifted to match a like calculated state where there is one. Every site is taken to cover 0.2 nm², to match the calculated one, to ignore its neighbours and to trap each molecule that strikes it while it's empty. Desorption follows from that by detailed balance. “At once” marks a constant over kT/h, about 10¹³ s⁻¹, where this theory fails and no spread is given. A reaction's rate is how fast an unreacted site is converted for good, if that were its only reaction. A product can fall back until its by-product leaves, or until a further step uses it up, which is assumed to take a second. Only the time that a site spends unreacted is counted, so a rate can exceed that step's. An H atom that splits off an arriving molecule on a metal is assumed not to return. The rate includes the wait for a molecule, so it can't exceed the collisions, and methods that all reach that limit may still differ on the barrier. Tunnelling, other conformers and a weakly bound molecule's free gliding are left out, so the spread isn't the whole error. These are single steps on an ideal face, and not rates of growth.", "celsius": [150, 250, 350], "pressures_Pa": {"precursor": 10}}, "surfaces": {"W(110)": {"is": "bare W(110)", "work_function_eV": {"r²SCAN+rVV10": 4.99}}, "SiO₂": {"is": "amorphous SiO₂ with 4.1 OH per nm²", "note": "This is one patch of 1.5 nm² of one glass, whose sites differ from each other and from other patches'. It has strained small rings, and hollows about 5 Å deep.", "slab's_band_edges_from_the_vacuum_eV": {"r²SCAN+rVV10": {"highest_filled": -8.15, "lowest_empty": -1.93}, "HSE06-D3(BJ)": {"highest_filled": -9.09, "lowest_empty": -1.75}}}}, "precursor_on_the_clean_surfaces": {"W(110)": {"cell": "1.13 nm², 64 atoms before the gas, 3×3 k-points and 510 eV", "whole_molecule": {"held_by": "3 bonds between its Al and the face's W and 2 bonds between its C and the face's W", "shortest_distances_Å": {"its Al to the face's W": 2.63, "its C to the face's W": 2.44}, "its_most_stretched_bond": "Al–C, by 10%", "bader_charge_of_the_bound_molecule_e": 0.04, "binding_energy_eV": {"r²SCAN+rVV10": -2.74, "rev-vdW-DF2": -2.25, "optB88-vdW": -2.13, "spread": "0.61 eV (22%)"}, "vibrations": "calculated", "desorption": {"log10_prefactor_per_second_at_250_C": 20.1, "log10_rate_constant_per_second": {"r²SCAN+rVV10": [-12.6, -6.3, -2.1], "rev-vdW-DF2": [-6.8, -1.6, 1.8], "optB88-vdW": [-5.3, -0.4, 2.8], "spread": [7.3, 5.9, 4.9]}}}, "fastest_reaction_by_r²SCAN+rVV10_at_250_C": {"equation": "AlEt₃ → C₆H₁₄Al* + H*, by C–H scission", "doubts": ["Some of these results are doubtful; see the notes after them."], "sort": "scission of one of its C–H bonds", "lengths_at_its_top_Å": {"C–H, parting": 1.61}, "bader_charge_of_the_gas's_atoms_at_its_end_e": -0.88, "barrier_eV": {"r²SCAN+rVV10": 0.36, "rev-vdW-DF2": 0.34, "optB88-vdW": 0.39, "spread": "0.05 eV (14%)"}, "top_eV": {"r²SCAN+rVV10": -2.38, "rev-vdW-DF2": -1.91, "optB88-vdW": -1.74, "spread": "0.64 eV (27%)"}, "reaction_energy_eV": {"r²SCAN+rVV10": -3.72, "rev-vdW-DF2": -3.15, "optB88-vdW": -2.92, "spread": "0.80 eV (22%)"}, "vibrations": "calculated and estimated", "log10_prefactor_per_second_at_250_C": 12.7, "notes_on_the_results": {"doubts": ["Another proposed path, which might be lower, came to nothing in DFT.", "Its reaction energy is that of a lower form of the product, to which no way was calculated."]}}, "log10_rate_of_the_fastest_reaction_per_site_per_second": {"r²SCAN+rVV10": [4.4, 4.3, 4.3], "rev-vdW-DF2": [4.4, 4.3, 4.3], "optB88-vdW": [4.4, 4.3, 4.3], "spread": [0.0, 0.0, 0.0]}, "other_reactions": [{"equation": "AlEt₃ → AlEt₂* + Et*", "doubts": ["Some of these results are doubtful; see the notes after them."], "r²SCAN+rVV10": {"top_eV": -2.72, "reaction_energy_eV": -3.36}, "notes_on_the_results": {"doubts": ["Another proposed path, which might be lower, came to nothing in DFT.", "Its saddle is very loose, or another motion's."]}}]}, "SiO₂": {"cell": "1.45 nm², 101 atoms before the gas, 1×1 k-points and 540 eV", "whole_molecule": {"held_by": "1 bond between its Al and the face's O", "shortest_distances_Å": {"its Al to the face's O": 1.97}, "bader_charge_of_the_bound_molecule_e": 0.06, "binding_energy_eV": {"r²SCAN+rVV10": -1.25, "rev-vdW-DF2": -1.03, "optB88-vdW": -1.23, "HSE06-D3(BJ)": -1.24, "ωB97M-V": -1.19, "spread": "0.22 eV (18%)"}, "vibrations": "calculated", "desorption": {"log10_prefactor_per_second_at_250_C": 19.8, "log10_rate_constant_per_second": {"r²SCAN+rVV10": [6.0, 8.6, 10.4], "rev-vdW-DF2": [8.5, 10.7, 12.1], "optB88-vdW": [6.2, 8.8, 10.6], "HSE06-D3(BJ)": [6.1, 8.7, 10.5], "ωB97M-V": [6.7, 9.2, 10.9], "spread": [2.5, 2.1, 1.7]}}}, "fastest_reaction_by_r²SCAN+rVV10_at_250_C": {"equation": "O–H* + AlEt₃ → O–AlEt₂* + C₂H₆", "sort": "exchange of its Et with the face's O–H", "lengths_at_its_top_Å": {"O–H, parting": 1.13, "Al–C, parting": 2.09, "H–C, forming": 1.54, "Al–O, forming": 2.93}, "barrier_eV": {"r²SCAN+rVV10": 0.23, "rev-vdW-DF2": 0.15, "optB88-vdW": 0.12, "HSE06-D3(BJ)": 0.23, "ωB97M-V": 0.31, "spread": "0.19 eV (83%)"}, "top_eV": {"r²SCAN+rVV10": -1.02, "rev-vdW-DF2": -0.88, "optB88-vdW": -1.11, "HSE06-D3(BJ)": -1.01, "ωB97M-V": -0.88, "spread": "0.23 eV (23%)"}, "reaction_energy_with_the_by_product_in_the_gas_eV": {"r²SCAN+rVV10": -2.68, "rev-vdW-DF2": -2.56, "optB88-vdW": -2.77, "HSE06-D3(BJ)": -2.71, "ωB97M-V": -2.66, "spread": "0.21 eV (8%)"}, "the_same_with_the_product_settled_to_a_lower_form_which_the_rates_do_not_use_eV": {"r²SCAN+rVV10": -2.95, "rev-vdW-DF2": -2.71, "optB88-vdW": -2.92, "HSE06-D3(BJ)": -2.88, "ωB97M-V": -2.91, "spread": "0.24 eV (8%)"}, "desorption_barrier_of_the_by_product_eV": {"r²SCAN+rVV10": 0.27, "rev-vdW-DF2": 0.23, "optB88-vdW": 0.3, "HSE06-D3(BJ)": 0.27, "ωB97M-V": 0.26, "spread": "0.07 eV (26%)"}, "vibrations": "calculated", "log10_prefactor_per_second_at_250_C": 13.3}, "log10_rate_of_the_fastest_reaction_per_site_per_second": {"r²SCAN+rVV10": [4.4, 4.3, 4.3], "rev-vdW-DF2": [4.4, 4.3, 4.2], "optB88-vdW": [4.4, 4.3, 4.3], "HSE06-D3(BJ)": [4.4, 4.3, 4.3], "ωB97M-V": [4.4, 4.3, 4.2], "spread": [0.0, 0.0, 0.1]}}}, "comparison": {"about": "These are calculated steps on ideal slabs, and no forecast of whether or where a film grows, even where the methods agree. A rule that we built on such steps called 22 of 50 published cases of selective deposition rightly (44%), where always saying “no selectivity” gets 25. What follows comes from the same states as the rates above. The precursor's uptake is how often an empty site gains it for at least a second. Where the bound molecule stays that long, every collision is assumed to count, less any that a calculated saddle before that state turns back. Otherwise it's the collisions times the chance of its likeliest reaction that leaves its central atom there. It has a range where a product can fall back or carry that atom off, or where the whole molecule, if it ignored its neighbours, would fill most sites but leaves within a second, as the further step that uses that state up takes a second or no time. Where r²SCAN+rVV10 has a by-product leave within that second, its calculated exit is the further step, and gives no range.", "log10_of_the_precursor's_uptake_on_W(110)_over_that_on_SiO₂": {"r²SCAN+rVV10": [0.0, 0.0, 0.0], "rev-vdW-DF2": [0.0, 0.0, 0.1], "optB88-vdW": [0.0, 0.0, 0.0], "spread": [0.0, 0.0, 0.1]}, "at_250_C": "By r²SCAN+rVV10, on W(110) the precursor binds by 2.7 eV and stays, and is assumed to be taken up at every collision, which is an upper limit, as any barrier on its way in is left out. On SiO₂ the precursor is taken up by reacting (O–H* + AlEt₃ → O–AlEt₂* + C₂H₆), at about 10^4 s⁻¹. Its calculated uptake is within tenfold on the two by all 3 methods. It's over 1 s⁻¹ on both by all 3 methods."}, "run_times": {"about": "Measured hours of all the calculations that this pair draws on, most of which other records share. A card is a GPU.", "programs": ["dft", "dft", "PET-MAD-S 1.6.0", "simple-dftd3 1.7"], "r²SCAN+rVV10": {"core_hours": 632.07}, "rev-vdW-DF2": {"core_hours": 30.21}, "optB88-vdW": {"core_hours": 22.53}, "HSE06-D3(BJ)": {"core_hours": 8.05}, "ωB97M-V": {"core_hours": 35.53, "card_hours": 0.01}, "searches, and other runs": {"core_hours": 78.32, "card_hours": 0.04}}}